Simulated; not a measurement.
{"formula": "Ca2GaMoO6", "space_group": "P2_1/c", "property": "dielectric response", "method": {"name": "r²SCAN+U (U = 2.7 eV on Mo) finite displacements for the vibrations and the Born charges, by forces and Berry phases, and HSE06 perturbation theory for the electronic permittivity, at 0 K, in its magnetic order", "program": "dft", "known_error": "In our tests of this method on magnetic insulators in which HSE06 gave a value, most of them with a U, the electronic permittivity was typically 5% from the measured one (12 crystals, whose mean errors reached 10%), and the static one typically 7% (15, many measured at room temperature, whose mean errors reached 21%), but no tested crystal had a moment on a 4d or 5d metal."}, "notes": ["Perturbation theory here doesn't take r²SCAN with spin, so the electronic permittivity is HSE06's, on the same structure.", "The indices and the reflectance, at normal incidence, hold well below the gap and above the vibrations, and the polarisability is by Clausius and Mossotti's relation. A single permittivity is a mean over directions, and the single index and the reflectance follow from the mean electronic permittivity. The principal indices are listed lowest first, and the birefringence is their spread.", "Tensors have x along a and y in the plane of a and b, and a Born tensor is that of the atom at its site's listed position, with a row for each direction of the field. An element's sites are numbered in the structure's order.", "The listed frequencies are harmonic, at Γ and transverse, with each degenerate set given once. Stability away from Γ wasn't calculated.", "The remaining notes are on the crystal's structure and ground state.", "The gap in r²SCAN+U may be too narrow, but a U on Mo or W can also open a gap in a crystal that is really a metal.", "r²SCAN+U can choose the wrong magnetic order, or give one to a crystal that really has none.", "A U can give moments to a compound with one d electron that really has none, as it does the metal SrVO₃, and VO₂, whose ions really pair."], "caution": "Some of these results are doubtful; see the notes after them.", "structure": {"cell": {"a": 5.38, "b": 5.474, "c": 9.424, "beta": 125.3}, "sites": [["Ca", "4e", 0.2562, 0.0472, 0.7467], ["Ga", "2a", 0, 0, 0], ["Mo", "2d", 0.5, 0, 0.5], ["O", "4e", 0.1617, 0.0236, 0.2466], ["O", "4e", 0.2493, 0.7101, 0.0469], ["O", "4e", 0.3453, 0.2156, 0.0412]], "relaxed_in": "r²SCAN+U (U = 2.7 eV on Mo)", "starting_structure": "a calculated one from the Alexandria database"}, "values": {"static_permittivity": 27.9, "electronic_permittivity": 4.6, "ionic_permittivity": 23.3, "refractive_index": 2.15, "principal_refractive_indices": [2.124, 2.153, 2.159], "birefringence": 0.036, "reflectance_below_the_gap": 0.133, "electronic_polarisability_Å3_per_formula_unit": 14.8, "static_permittivity_tensor": [[29.4, 0, -0.6], [0, 30.6, 0], [-0.6, 0, 23.6]], "electronic_permittivity_tensor": [[4.6, 0, -0.08], [0, 4.64, 0], [-0.08, 0, 4.57]], "born_charges_e": [{"site": "Ca", "mean": 2.46, "tensor": [[2.51, -0.03, -0.12], [-0.27, 2.49, 0.11], [0.05, 0.16, 2.39]]}, {"site": "Ga", "mean": 4.28, "tensor": [[4.23, -0.23, 0.52], [0.53, 4.4, 0], [-0.57, 0.07, 4.21]]}, {"site": "Mo", "mean": 6.33, "tensor": [[6.28, -0.9, -0.59], [-0.43, 6.69, 0.15], [0.07, -0.12, 6.04]]}, {"site": "O1", "mean": -2.53, "tensor": [[-1.87, 0.03, -0.37], [-0.11, -1.8, 0.02], [-0.35, 0.19, -3.91]]}, {"site": "O2", "mean": -2.53, "tensor": [[-3.13, 0.95, 0.24], [0.96, -2.68, -0.15], [0.3, -0.08, -1.77]]}, {"site": "O3", "mean": -2.71, "tensor": [[-2.76, -1.31, 0.28], [-1.27, -3.55, 0.4], [0.24, 0.27, -1.83]]}], "infrared_active_frequencies_cm-1": [117, 133, 136, 156, 158, 171, 176, 209, 212, 216, 222, 238, 254, 263, 272, 276, 304, 309, 323, 333, 346, 347, 376, 387, 422, 429, 468, 579, 582, 587, 589, 604, 605], "permittivity_that_each_adds": [0.31, 1.12, 1.08, 0.02, 1.71, 0.03, 2.86, 0.05, 0.6, 4.69, 1.47, 0.07, 2.45, 1.66, 0.34, 0.13, 0.03, 0.17, 0.13, 0.22, 0.65, 0.6, 0.28, 1.05, 0.04, 0.04, 0.02, 0.08, 0.44, 0.4, 0.0, 0.37, 0.14], "other_optical_frequencies_cm-1": [156, 173, 174, 185, 201, 215, 224, 247, 254, 279, 314, 336, 344, 365, 424, 430, 439, 468, 523, 530, 539, 716, 770, 799], "highest_polar_longitudinal_frequency_cm-1": 781}, "ground_state": {"method": "r²SCAN+U", "program": "dft", "energy_above_hull_meV_per_atom": 26, "magnetic_order": "ferromagnetic"}, "notes_on_the_results": {"notes": ["Of the 23.3 that the ions add to the mean permittivity, 4.69 comes from the vibration at 216 cm⁻¹ (kinetic energy 50% O, 24% Ca and 21% Ga), 2.86 from that at 176 cm⁻¹ (43% O, 39% Ca and 13% Ga) and 2.45 from that at 254 cm⁻¹ (51% Ga and 38% O). The lowest vibration that adds 0.1 or more is at 117 cm⁻¹ (33% Mo, 24% O, 24% Ga and 19% Ca), and adds 0.31. The polar vibrations' mean frequency, weighted by what each adds and taken over inverse squares, is 205 cm⁻¹.", "The lowest optical vibration's kinetic energy is 33% Mo, 24% O, 24% Ga and 19% Ca, and the highest one's 100% O.", "Where the gap without exact exchange is narrow or closed, as it is here, HSE06's electronic permittivity can be far off.", "The structure's symmetry forbids piezoelectricity.", "For comparison, the crystal was relaxed again and calculated wholly in PBEsol, with a U of 4.38 eV on Mo. Its volume there is 0.7% smaller. Its gap on the k-mesh is then 1.19 eV. That gives a mean electronic permittivity of 5.40 and a static one of 28.6, with the lowest vibration at 113 cm⁻¹. That relaxation, and any run in PBEsol with phonons or Berry phases, count in this record's times, but not in its values."]}, "run_times": {"this_property": ["r²SCAN+U finite-difference Γ-point phonons with their ground state (20 atoms, 96 k-points, spin-polarised): 18 min on 16 vCPUs (Intel Xeon).", "r²SCAN+U single point with Berry-phase polarisation, 31 runs (20 atoms, 245 k-points, spin-polarised): 37 s to 2.9 min each on 16 vCPUs, summing to 57 min.", "HSE06 single point (20 atoms, 36 k-points, spin-polarised): 3.6 min on 16 vCPUs (Intel Xeon).", "HSE06 DFPT permittivity and Born charges with their ground state (20 atoms, 36 k-points, further k-points of its own for the field's response, spin-polarised): 13 min on 32 vCPUs (Intel Xeon).", "PBEsol+U single point, 4 runs (20 atoms, spin-polarised): from 7 s (24 k-points, light settings) to 23 s (36 k-points) on 4 vCPUs, summing to 56 s.", "PBEsol+U single point (20 atoms, 200 k-points, spin-polarised): 12 s on 16 vCPUs (AMD EPYC).", "PBEsol+U search for the lowest filling of the orbitals, 2 runs (20 atoms, 12 k-points, spin-polarised, light settings): 6 to 70 s each on 4 vCPUs (AMD EPYC).", "PBEsol+U relaxation (20 atoms, 36 k-points, spin-polarised, 7 steps): 22 s on 16 vCPUs (Intel Xeon).", "PBEsol+U single point with band energies, 3 runs (20 atoms, 200 k-points, spin-polarised): from 12 s (bands at 35 k-points) to 27 s (bands at 97 k-points) on 16 vCPUs, summing to 56 s.", "PBEsol+U DFPT Γ-point phonons, permittivity and Born charges with their ground state (20 atoms, 96 k-points, further k-points of its own for the field's response, spin-polarised): 4.0 min on 16 vCPUs (Intel Xeon).", "Together these used 29 vCPU-hours."]}}